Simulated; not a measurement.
{"material": "Al0.75Sc0.25N with Ca on 6.25% of the cation sites and compensating vacancies on 2.08% of the N sites, stress-free", "wanted": "its permittivity, stiffness and piezoelectric constants", "series": ["Wurtzites with 3 Ca on cation sites and 1 anion vacancy, in a cell of 48 formula units, stress-free: the host changes", "Al0.75Sc0.25N with 3 X on cation sites and 1 anion vacancy, in a cell of 48 formula units, stress-free: the element X changes", "Al0.75Sc0.25N with 3n Ca on cation sites and n anion vacancies, in a cell of 48 formula units, stress-free: the number n changes"], "method": "Plane-wave PAW DFT in our DFT code, at 0 K, in a neutral periodic cell of 48 formula units, Al33Sc12Ca3N47, with a smooth cutoff centred at 570 eV (510 in HSE06). Structures were searched with the learned potential PET-MAD, and relaxed on the forces of r²SCAN+rVV10. The cations are in one fixed quasi-random arrangement. Vacancies and guest anions are on the lowest sites that a search of the stress-free phase found. The cell's a and c are relaxed, and it keeps its hexagonal shape. Values in r²SCAN, PBEsol, LDA and HSE06 are each relaxed again in that functional, on its own lattice. Gaps are between the last filled and the first empty level on four k-points that include Γ, after a search for lower electronic states. Optical permittivities and Born charges are by perturbation theory, on k-points that our DFT code refines. The ions' harmonic response, the stiffness and the Berry phases are by finite differences on the k-point (¼, ¼, ¼), and in HSE06 on those four points.", "definitions": "Permittivities are relative and at fixed strain, stiffnesses are at fixed field, and piezoelectric constants are the proper ones. All are those of one domain, with no part from moving walls, hopping defects or a change of phase. Axis 3 is c, from a cation to the anion that it bonds along c, and the tensors are averaged about it. d33f = e33/C33 and e31f = e31 − e33·C13/C33 are a clamped film's, kt² = e33²/(e33² + ε₀·ε33·C33), and the sound speed is the longitudinal one at open circuit. The effective polar frequency is that at which one vibration with all the Born charges' strength would give the ions' part of the permittivity. The shifts are means along axis 3, for a field or a strain along it, and linearity is tested only there. Coordinations are Hoppe's effective ones.", "known_errors": ["Mean errors of r²SCAN+rVV10 against measurements at room temperature, with marks that were set beforehand: undoped wurtzites' stiffness, 5% on 15 values (mark 10%); undoped wurtzites' piezoelectric constants, 17% on 6 values (mark 20%); undoped wurtzites' static permittivity, 8% on 5 values (mark 15%); AlScN's stiffness, 5% on 14 values (mark 10%) and 8% on 6 changes with doping (mark 50%); AlScN's piezoelectric constants e, 10% on 11 values (mark 20%) and 22% on 2 changes with doping (mark 50%); AlScN's piezoelectric constants d, 13% on 7 values (mark 30%); d33 in wurtzite alloys other than AlScN, 57% on 4 values (mark 30%), which misses; their gain in d33, 37% on 6 changes with doping (mark 50%); AlN alloys' coupling, 36% on 7 values (mark 30%) and 65% on 2 changes with doping (mark 50%), which misses; AlN alloys' sound speed, 6% on 5 values (mark 7%) and 20% on 3 changes with doping (mark 50%); AlN alloys' static permittivity, 19% on 8 values (mark 20%); wurtzites' optical permittivity, 12% on 11 values (mark 10%) and 37% on 5 changes with doping (mark 50%), which misses.", "For AlN and its alloys alone, the sizes were off by these amounts: static permittivity −35 to +15% (9 values); constants e −13 to +24% (14 values); constants d −22 to +28% (9 values); coupling −4 to +94% (7 values); stiffness −16 to +14% (19 values); optical permittivity −6 to −3% (3 values).", "Most alloys' measured values are films' or resonators', and laboratories differ by up to about half, so that error may not all be the method's. Strained films, GaN's piezoelectric constants and hosts other than AlN, GaN and ZnO weren't checked against measurements.", "Against denser k-meshes, in three alloys, the semilocal permittivities, stiffnesses and e33 moved by 0.2% at most, and the shears' e by under 2%.", "In 8 polar cells VASP, along our DFT code's patterns of shifts, differed on average by 12.6% in the ions' part of ε33, 1.2% in e33 and 0.3% in C33.", "In 12 nitride alloys, the standard deviation between two or three quasi-random arrangements was 0 to 8% in e33, 1 to 12% in d33f and 0 to 5% in ε33."], "phases": {"wurtzite": {"static_permittivity_33": {"r²SCAN+rVV10": 14.23, "r²SCAN": 14.75, "PBEsol": 15.28, "LDA": 14.81, "HSE06": 14.38}, "static_permittivity_11": {"r²SCAN+rVV10": 9.72, "r²SCAN": 9.71, "PBEsol": 10.37, "LDA": 10.2, "HSE06": 9.5}, "optical_permittivity_33": {"r²SCAN+rVV10": 5.16, "r²SCAN": 5.14, "PBEsol": 5.68, "LDA": 5.61, "HSE06": 4.91}, "optical_permittivity_11": {"r²SCAN+rVV10": 4.93, "r²SCAN": 4.9, "PBEsol": 5.37, "LDA": 5.32, "HSE06": 4.69}, "e33_C_per_m2": {"r²SCAN+rVV10": 2.57, "r²SCAN": 2.76, "PBEsol": 2.67, "LDA": 2.69, "HSE06": 2.75}, "e31_C_per_m2": {"r²SCAN+rVV10": -0.61, "r²SCAN": -0.5, "PBEsol": -0.66, "LDA": -0.72, "HSE06": -0.56}, "e15_C_per_m2": {"r²SCAN+rVV10": -0.33, "r²SCAN": -0.31, "PBEsol": -0.35, "LDA": -0.37, "HSE06": -0.33}, "d33_pm_per_V": {"r²SCAN+rVV10": 20.0, "r²SCAN": 22.1, "PBEsol": 24.6, "LDA": 24.1, "HSE06": 22.5}, "d31_pm_per_V": {"r²SCAN+rVV10": -7.0, "r²SCAN": -6.9, "PBEsol": -8.8, "LDA": -8.9, "HSE06": -7.4}, "d15_pm_per_V": {"r²SCAN+rVV10": -3.4, "r²SCAN": -3.3, "PBEsol": -3.9, "LDA": -3.9, "HSE06": -3.3}, "d33f_pm_per_V": {"r²SCAN+rVV10": 12.36, "r²SCAN": 14.47, "PBEsol": 14.12, "LDA": 13.36, "HSE06": 14.17}, "e31f_C_per_m2": {"r²SCAN+rVV10": -2.02, "r²SCAN": -2.02, "PBEsol": -2.26, "LDA": -2.35, "HSE06": -2.12}, "thickness_coupling_kt2_percent": {"r²SCAN+rVV10": 20.2, "r²SCAN": 23.5, "PBEsol": 21.8, "LDA": 21.5, "HSE06": 23.4}, "C33_GPa": {"r²SCAN+rVV10": 208, "r²SCAN": 191, "PBEsol": 189, "LDA": 201, "HSE06": 194}, "C11_GPa": {"r²SCAN+rVV10": 276, "r²SCAN": 274, "PBEsol": 259, "LDA": 271, "HSE06": 277}, "C12_GPa": {"r²SCAN+rVV10": 138, "r²SCAN": 133, "PBEsol": 133, "LDA": 141, "HSE06": 134}, "C13_GPa": {"r²SCAN+rVV10": 113, "r²SCAN": 105, "PBEsol": 113, "LDA": 122, "HSE06": 110}, "C44_GPa": {"r²SCAN+rVV10": 97, "r²SCAN": 96, "PBEsol": 91, "LDA": 95, "HSE06": 98}, "sound_speed_along_c_km_per_s": {"r²SCAN+rVV10": 8.87, "r²SCAN": 8.71, "PBEsol": 8.54, "LDA": 8.69, "HSE06": 8.76}, "gap_eV": {"r²SCAN+rVV10": 2.51, "r²SCAN": 2.52, "PBEsol": 2.13, "LDA": 2.19, "HSE06": 3.28}, "lattice_constants_A": {"r²SCAN+rVV10": [3.277, 4.961], "r²SCAN": [3.28, 4.98], "PBEsol": [3.284, 4.945], "LDA": [3.259, 4.893], "HSE06": [3.28, 4.961]}, "what_explains_them_in_r²SCAN+rVV10": {"c_over_a": 1.514, "mean_u": 0.4036, "least_and_most_buckling_of_a_column_A": [0.06, 0.66], "volume_per_cation_site_A3": 23.07, "density_g_per_cm3": 3.311, "by_element": {"Al": {"coordination": 3.9, "bond_A": 1.899, "bader_charge_e": 2.49, "born_charge_11_33_e": [2.59, 2.71], "shift_against_N_pm_per_MV_per_cm": 0.32, "shift_against_N_pm_per_percent_of_strain": 1.18}, "Sc": {"coordination": 4.0, "bond_A": 2.091, "bader_charge_e": 1.89, "born_charge_11_33_e": [2.99, 3.31], "shift_against_N_pm_per_MV_per_cm": 0.55, "shift_against_N_pm_per_percent_of_strain": 2.3}, "Ca": {"coordination": 3.8, "bond_A": 2.293, "bader_charge_e": 1.43, "born_charge_11_33_e": [2.27, 2.29], "shift_against_N_pm_per_MV_per_cm": 0.54, "shift_against_N_pm_per_percent_of_strain": 1.06}, "N": {"coordination": 3.7, "bond_A": 1.937, "bader_charge_e": -2.32, "born_charge_11_33_e": [-2.73, -2.9]}}, "largest_shear_stress_that_the_held_shape_leaves_GPa": 0.5, "vacancies'_and_guest_anions'_sites": [{"what": "anion vacancy", "bonded_sites": ["Al", "Al", "Al", "Ca"], "nearest_dopant_A": 2.0}], "effective_polar_frequency_11_33_per_cm": [581, 448], "ions'_part_of_the_permittivity_33": {"linear": 9.06, "between fields of ±1 MV/cm": 9.06}, "with_the_ions_clamped": {"e33_C_per_m2": -0.37, "C33_GPa": 361}, "ions'_part_of_e33_C_per_m2": {"linear": 2.94, "between strains of ±0.5%": 2.96}}}}, "changes": {"from": "AlN with Sc on 25% of the cation sites, stress-free", "the wurtzite phase's static permittivity along c": {"r²SCAN+rVV10": 2.26, "r²SCAN": 2.77, "PBEsol": 2.48, "LDA": 2.23, "HSE06": 2.52, "methods_agree_on_the_sign": "yes"}, "the wurtzite phase's e33, in C/m²": {"r²SCAN+rVV10": 0.32, "r²SCAN": 0.59, "PBEsol": 0.31, "LDA": 0.2, "HSE06": 0.48, "methods_agree_on_the_sign": "yes"}, "the wurtzite phase's d33 with its plane clamped, in pm/V": {"r²SCAN+rVV10": 3.3, "r²SCAN": 5.81, "PBEsol": 3.57, "LDA": 2.52, "HSE06": 4.97, "methods_agree_on_the_sign": "yes"}, "the wurtzite phase's thickness coupling kt², in %": {"r²SCAN+rVV10": 4.1, "r²SCAN": 8.5, "PBEsol": 3.8, "LDA": 2.0, "HSE06": 6.8, "methods_agree_on_the_sign": "yes"}, "the wurtzite phase's C33, in GPa": {"r²SCAN+rVV10": -40, "r²SCAN": -60, "PBEsol": -35, "LDA": -29, "HSE06": -52, "methods_agree_on_the_sign": "yes"}}, "r²SCAN+rVV10_structure_of_the_wurtzite_phase": {"cell_A": [[9.832, 0.0, 0.0], [0.0, 11.353, 0.0], [0.0, 0.0, 9.921]], "fractional_positions": {"Al": "0.9989 0.0023 0.0051; 0.1556 0.2445 0.0098; 0.9974 0.1593 0.2571; 0.1668 0.4027 0.2511; 0.9926 0.9972 0.5021; 0.1513 0.2515 0.5073; 0.9928 0.1610 0.7560; 0.2090 0.3924 0.7854; 0.0021 0.4975 0.0197; 0.1598 0.9225 0.2563; 0.9933 0.4929 0.4362; 0.1638 0.7507 0.5228; 0.9879 0.6931 0.7367; 0.1609 0.9248 0.7514; 0.3295 0.1735 0.2688; 0.5026 0.4082 0.2668; 0.5085 0.2440 0.5026; 0.3326 0.4942 0.0179; 0.4996 0.7588 0.0009; 0.5059 0.9229 0.2598; 0.5070 0.7530 0.5039; 0.4986 0.9155 0.7469; 0.8389 0.2383 0.0081; 0.6641 0.1594 0.2591; 0.6710 0.9972 0.5074; 0.8324 0.2411 0.5035; 0.6747 0.1611 0.7506; 0.8307 0.7578 0.9938; 0.8289 0.9242 0.2513; 0.6767 0.5045 0.5080; 0.8244 0.7535 0.5129; 0.6685 0.6833 0.7542; 0.8368 0.9251 0.7517", "Sc": "0.1582 0.7512 0.9786; 0.3232 0.0007 0.0126; 0.4949 0.2492 0.9984; 0.3290 0.9922 0.4806; 0.3286 0.1600 0.7326; 0.5048 0.4149 0.7250; 0.3339 0.6751 0.2363; 0.3238 0.4973 0.4823; 0.3399 0.6643 0.7485; 0.6686 0.9939 0.9911; 0.8245 0.4042 0.2234; 0.6661 0.6724 0.2408", "Ca": "0.0041 0.6951 0.2713; 0.8730 0.4173 0.7408; 0.6638 0.5039 0.9727", "N": "0.9990 0.0008 0.1983; 0.1620 0.2417 0.2007; 0.9987 0.1601 0.4475; 0.1485 0.4037 0.4405; 0.0005 0.0021 0.6920; 0.1415 0.2611 0.6999; 0.9993 0.1622 0.9483; 0.1634 0.4164 0.9631; 0.0126 0.4985 0.2202; 0.1803 0.7774 0.1776; 0.9964 0.6513 0.5101; 0.1407 0.9014 0.4453; 0.1580 0.7607 0.7155; 0.9774 0.6462 0.9242; 0.1525 0.9284 0.9375; 0.3310 0.0075 0.2358; 0.4978 0.2453 0.2173; 0.3265 0.1818 0.4648; 0.5152 0.4107 0.4655; 0.3297 0.9836 0.6915; 0.5143 0.2345 0.6930; 0.3131 0.1710 0.9439; 0.4636 0.4115 0.9278; 0.3331 0.4811 0.2147; 0.4990 0.7719 0.1906; 0.3302 0.6833 0.4611; 0.5175 0.9120 0.4487; 0.3109 0.4924 0.6887; 0.5106 0.7578 0.6920; 0.3449 0.6563 0.9657; 0.4863 0.9134 0.9361; 0.6630 0.0025 0.2026; 0.8303 0.2232 0.2005; 0.6681 0.1592 0.4498; 0.8337 0.4103 0.4623; 0.6671 0.9970 0.7028; 0.8345 0.2276 0.6907; 0.6783 0.1702 0.9406; 0.8593 0.3989 0.9901; 0.6473 0.4945 0.2062; 0.8259 0.7731 0.1800; 0.6703 0.6680 0.4541; 0.8322 0.9143 0.4465; 0.6740 0.5224 0.7032; 0.8267 0.7669 0.6987; 0.6639 0.7003 0.9423; 0.8524 0.9164 0.9387"}}, "run_times": ["one phase's search with PET-MAD, and its r²SCAN+rVV10 relaxations in our DFT code, 2 runs (95 atoms): 259 to 567 s each on 8 vCPUs (AMD EPYC).", "r²SCAN+rVV10 relaxations and responses to fields and strains, for 1 phase, in our DFT code (95 atoms): 1,215 s on 16 vCPUs (Intel Xeon).", "the phases relaxed again in r²SCAN, in our DFT code, with steps from PET-MAD (95 atoms): 45 s on 8 vCPUs (Intel Xeon).", "r²SCAN relaxations and responses to fields and strains, for 1 phase, in our DFT code (95 atoms): 685 s on 16 vCPUs (Intel Xeon 6975P-C).", "the phases relaxed again in PBEsol, in our DFT code, with steps from PET-MAD (95 atoms): 103 s on 8 vCPUs (Intel Xeon).", "PBEsol relaxations and responses to fields and strains, for 1 phase, in our DFT code (95 atoms): 497 s on 16 vCPUs (Intel Xeon 6975P-C).", "the phases relaxed again in LDA, in our DFT code, with steps from PET-MAD (95 atoms): 48 s on 8 vCPUs (AMD EPYC).", "LDA relaxations and responses to fields and strains, for 1 phase, in our DFT code (95 atoms): 503 s on 16 vCPUs (Intel Xeon).", "HSE06 relaxations and responses to fields and strains, for 1 phase, in our DFT code (95 atoms): 6,083 s on 16 vCPUs (Intel Xeon 6975P-C)."]}